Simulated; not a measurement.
{"material": "amorphous SiO₂/largely crystalline HfO₂ with an oxide layer of 75% V and 25% Ca", "family": "dipole layers between amorphous silica and largely crystalline hafnia", "design": {"dopant": "Ca", "codopant": "V", "share": 75}, "added_cations_1e14_per_cm2": {"Ca": 1.81, "V": 5.44}, "method": "Learned potentials made this structure. NEP89 quenched the two films, and PET-MAD relaxed them, and then, with every mass set to 25 u, melted the middle of the stack at 5000 K, held it at 3200 K for 4.5 ps, cooled it to 1400 K in 9 ps and then to 100 K, and relaxed it. r²SCAN at 500 eV (PAW, Γ point, dipole correction) then relaxed it for up to 12 steps, towards 0.12 eV/Å. Atoms tagged 0 stayed where the potentials put them, and those tagged 2 moved as one body. The undoped stacks' and crystalline oxides' values were calculated beforehand in the DFT code, with the same PAW files. A threshold shift is the vacuum step of a blank, which is the same stack with a layer of HfO₂, less this stack's.", "check_against_measurements": "This method missed its check: for six elements, differences between mean shifts were 0.32 V off, where 0.25 was allowed and predicting no change gives 0.44. That supports a large change's direction, and not its size. The other quantities are unchecked. No measured shift was compared for Ca. No measured shift was compared for V.", "limits": "There is no silicon channel, gate metal or fixed charge, and the layer was put at the interface by hand. The potentials have no explicit long-range electrostatics. PET-MAD's energies favour large dipoles more than r²SCAN's do, so it probably exaggerates differences between layers. The slab's free faces can set its gap. The melt's height is fixed by an assumed volume for each oxide, which the added thickness mostly repeats.", "note": "This is one small glass. Its step scatters from glass to glass by 0.6 to 1.2 V, depending on the layer, so only the mean of many is a prediction. A state's shares are as the DFT code divides it among the atoms, and another division would give other shares.", "zero_of_the_shifts": "The blank only adds HfO₂ to HfO₂, which should shift nothing, yet its vacuum step lies 0.26 ± 0.05 V from that of the stack with no layer, for an unknown cause. So the zero of these shifts is unsure by about that much, and those from the blank were mostly more negative than the measured ones.", "threshold_shift_of_all_cells_V": {"mean": -0.392, "standard_error": 0.072, "cells": 125, "mean_from_the_stack_with_no_layer": -0.116}, "r2SCAN": {"vacuum_step_hafnia_less_silica_eV": -1.579, "slab_gap_eV": 1.863, "highest_filled_state_shares": {"Si": 0.05, "O": 0.92, "Hf": 0.0, "V": 0.02, "Ca": 0.02}, "lowest_empty_state_shares": {"Si": 0.01, "O": 0.26, "Hf": 0.01, "V": 0.72, "Ca": 0.0}, "threshold_shift_V": -0.216, "largest_force_left_eV_per_angstrom": 0.942, "dopants": {"Ca": {"effective_coordination_number": 5.03, "oxygen_bond_angstrom": 2.357, "share_of_its_oxygens_on_Si": 0.33, "share_of_its_oxygens_on_Hf": 0.22}, "V": {"effective_coordination_number": 3.85, "oxygen_bond_angstrom": 1.726, "share_of_its_oxygens_on_Si": 0.17, "share_of_its_oxygens_on_Hf": 0.52}}, "Si_O_Si_bridges": 45, "oxygens_on_one_Si": 6, "O_O_bonds": 0}, "structure_from_the_learned_potentials": {"cell_angstrom": [10.5, 10.5, 30.0], "elements": "Si O O Si O O Si O O O O O O O O O O O Si Si O Si O O O O Si Si O O Si O O Si Si O Si O Si Si O O O O Si Si O O O O O O O Si Si O O O Si Si Si O O Si O O O Si O O O Si O O O O Hf O O O O Hf O O O O Hf O O O O O O Hf O Hf O O Hf O O O O Hf Hf Hf Hf Hf O Hf Hf Hf Hf O Hf Hf Hf O Hf O O O O Hf O Hf O O O O O O O O O O Hf O O Hf O Hf O O O V V V V O O O O V O O Ca O V O O O O O O O O O Ca", "tags": "0010011010001101100100001001101110110010011110000110110111001001011101011112112111121122221212222122122211212111212211221112211122121222112221121111111111111111111111111", "positions_angstrom": [[9.808, 4.388, 6.213], [6.827, 3.411, 8.006], [9.815, 6.772, 12.309], [0.954, 9.727, 6.66], [6.502, 7.398, 5.664], [4.888, 6.963, 10.135], [3.0, 4.475, 9.395], [2.878, 5.903, 8.568], [8.506, 7.616, 10.02], [0.759, 0.532, 5.674], [5.803, 4.938, 6.216], [9.678, 7.114, 7.668], [10.195, 2.286, 12.806], [5.099, 8.52, 12.33], [9.866, 4.404, 7.827], [2.94, 8.36, 9.283], [7.853, 1.85, 11.679], [4.779, 7.23, 7.501], [6.358, 0.833, 6.648], [7.371, 0.899, 10.461], [8.28, 4.0, 5.818], [10.03, 7.358, 6.105], [0.396, 3.266, 5.72], [7.738, 0.859, 7.547], [5.982, 4.192, 10.614], [0.888, 8.255, 5.979], [6.811, 3.658, 6.41], [9.552, 8.079, 11.251], [2.02, 10.004, 11.17], [4.859, 0.7, 7.364], [0.011, 4.044, 9.264], [0.802, 4.582, 12.559], [5.641, 6.686, 16.416], [3.263, 0.778, 7.798], [5.813, 3.274, 9.28], [3.396, 4.6, 10.972], [3.914, 7.117, 8.844], [10.159, 9.804, 7.682], [5.548, 10.05, 12.134], [6.037, 6.415, 6.859], [4.265, 3.652, 8.825], [8.767, 4.337, 12.062], [6.193, 1.746, 9.707], [4.334, 0.525, 11.729], [4.421, 7.228, 11.682], [0.844, 1.93, 6.525], [7.196, 6.24, 8.018], [6.655, 10.052, 5.667], [10.175, 5.834, 5.538], [2.27, 2.102, 11.659], [1.597, 3.717, 9.147], [2.39, 1.992, 7.088], [0.488, 8.116, 10.428], [2.967, 0.778, 10.959], [7.415, 8.677, 6.061], [9.16, 9.274, 12.177], [9.805, 2.884, 10.178], [3.195, 1.013, 9.388], [9.21, 0.554, 8.194], [8.287, 7.394, 8.436], [9.128, 2.797, 11.681], [6.299, 2.237, 5.803], [8.869, 8.301, 5.417], [2.019, 8.473, 10.636], [10.222, 1.77, 7.724], [10.364, 5.376, 10.176], [6.638, 10.066, 10.957], [4.846, 4.434, 11.789], [7.6, 8.695, 7.704], [8.759, 0.442, 9.722], [2.43, 9.941, 7.328], [10.058, 5.288, 11.763], [4.782, 8.399, 19.777], [2.368, 7.637, 20.074], [6.144, 3.867, 17.025], [6.225, 8.986, 24.572], [3.615, 1.74, 17.282], [6.336, 9.177, 17.228], [2.727, 8.988, 24.574], [9.685, 5.272, 20.941], [7.039, 3.239, 19.733], [5.982, 10.272, 15.399], [5.098, 1.392, 16.064], [4.471, 6.583, 22.569], [2.566, 2.566, 20.752], [0.511, 4.207, 16.312], [4.47, 2.585, 24.146], [9.723, 6.547, 24.531], [0.973, 9.308, 22.76], [2.723, 3.734, 24.583], [8.37, 7.337, 15.452], [6.221, 1.292, 24.516], [2.801, 0.006, 20.827], [2.724, 10.423, 23.04], [0.966, 1.337, 22.561], [6.225, 10.423, 23.044], [4.469, 1.332, 22.56], [9.703, 0.086, 20.932], [9.725, 10.427, 23.046], [9.725, 8.99, 24.578], [7.555, 8.23, 19.433], [4.474, 9.306, 22.755], [7.974, 1.336, 22.564], [4.475, 7.839, 24.15], [0.987, 1.454, 20.309], [8.138, 1.723, 20.45], [0.971, 2.585, 24.151], [4.346, 6.514, 20.437], [6.218, 3.734, 24.573], [9.549, 9.398, 19.267], [8.108, 6.392, 20.359], [0.985, 6.168, 20.398], [7.976, 7.839, 24.151], [7.999, 0.328, 18.981], [6.222, 5.174, 23.05], [2.722, 5.174, 23.056], [7.358, 7.337, 17.276], [4.648, 2.709, 18.891], [0.974, 7.841, 24.156], [9.721, 1.295, 24.521], [3.116, 3.661, 16.767], [2.776, 5.344, 20.999], [9.178, 8.694, 17.331], [9.723, 5.177, 23.057], [7.977, 6.585, 22.568], [2.811, 9.233, 19.034], [4.523, 8.89, 15.149], [6.135, 0.481, 20.832], [7.974, 4.059, 22.763], [7.978, 9.308, 22.758], [3.227, 8.062, 17.412], [2.724, 6.546, 24.527], [4.278, 0.266, 18.729], [2.719, 1.292, 24.511], [0.973, 4.061, 22.768], [6.227, 6.544, 24.521], [6.18, 9.735, 19.172], [0.935, 10.114, 19.009], [4.469, 4.056, 22.758], [7.972, 2.588, 24.15], [9.721, 3.736, 24.583], [4.176, 1.529, 20.532], [9.967, 7.6, 20.013], [0.969, 6.588, 22.573], [1.562, 1.084, 14.053], [5.878, 4.027, 18.606], [4.133, 7.498, 16.06], [1.109, 0.19, 15.436], [1.535, 3.888, 17.548], [1.299, 5.168, 18.679], [3.229, 6.373, 15.193], [4.937, 3.444, 13.006], [4.816, 5.393, 18.84], [1.416, 2.691, 13.044], [0.384, 9.01, 15.086], [8.073, 10.046, 15.273], [4.587, 4.278, 14.939], [6.24, 5.788, 20.961], [9.189, 8.849, 15.559], [9.875, 2.553, 20.186], [2.793, 7.482, 11.711], [1.567, 2.282, 18.305], [7.673, 5.795, 18.483], [2.303, 3.55, 14.171], [2.458, 0.229, 16.605], [4.935, 5.941, 12.514], [6.104, 0.102, 13.526], [10.392, 0.914, 16.148], [1.196, 5.601, 14.489]]}, "structure_after_r2SCAN": {"cell_angstrom": [10.5, 10.5, 30.0], "elements": "Si O O Si O O Si O O O O O O O O O O O Si Si O Si O O O O Si Si O O Si O O Si Si O Si O Si Si O O O O Si Si O O O O O O O Si Si O O O Si Si Si O O Si O O O Si O O O Si O O O O Hf O O O O Hf O O O O Hf O O O O O O Hf O Hf O O Hf O O O O Hf Hf Hf Hf Hf O Hf Hf Hf Hf O Hf Hf Hf O Hf O O O O Hf O Hf O O O O O O O O O O Hf O O Hf O Hf O O O V V V V O O O O V O O Ca O V O O O O O O O O O Ca", "tags": "0010011010001101100100001001101110110010011110000110110111001001011101011112112111121122221212222122122211212111212211221112211122121222112221121111111111111111111111111", "positions_angstrom": [[9.808, 4.388, 6.213], [6.827, 3.411, 8.006], [9.585, 6.601, 12.335], [0.954, 9.727, 6.66], [6.502, 7.398, 5.664], [4.875, 6.961, 10.136], [2.995, 4.477, 9.39], [2.878, 5.903, 8.568], [8.506, 7.697, 10.051], [0.759, 0.532, 5.674], [5.803, 4.938, 6.216], [9.678, 7.114, 7.668], [10.351, 2.161, 12.707], [5.35, 8.386, 12.326], [9.866, 4.404, 7.827], [2.881, 8.317, 9.328], [7.936, 1.649, 11.7], [4.779, 7.23, 7.501], [6.358, 0.833, 6.648], [7.37, 0.86, 10.413], [8.28, 4.0, 5.818], [10.03, 7.358, 6.105], [0.396, 3.266, 5.72], [7.738, 0.859, 7.547], [6.019, 4.281, 10.534], [0.888, 8.255, 5.979], [6.811, 3.658, 6.41], [9.495, 7.935, 11.361], [1.842, 10.05, 11.075], [4.859, 0.7, 7.364], [-0.036, 4.018, 9.268], [0.724, 4.557, 12.425], [5.8, 7.01, 15.876], [3.263, 0.778, 7.798], [5.82, 3.295, 9.268], [3.414, 4.628, 10.955], [3.914, 7.117, 8.844], [10.159, 9.804, 7.682], [5.583, 9.941, 11.979], [6.037, 6.415, 6.859], [4.265, 3.652, 8.825], [8.677, 4.124, 12.091], [6.206, 1.784, 9.748], [4.233, 0.211, 11.618], [4.481, 7.197, 11.705], [0.844, 1.93, 6.525], [7.196, 6.24, 8.018], [6.655, 10.052, 5.667], [10.175, 5.834, 5.538], [2.403, 2.112, 11.64], [1.565, 3.76, 9.198], [2.39, 1.992, 7.088], [0.475, 8.025, 10.697], [2.912, 0.744, 10.922], [7.415, 8.677, 6.061], [9.17, 9.003, 12.582], [9.792, 2.822, 10.154], [3.186, 1.03, 9.372], [9.21, 0.554, 8.194], [8.287, 7.394, 8.436], [9.195, 2.626, 11.688], [6.299, 2.237, 5.803], [8.869, 8.301, 5.417], [2.009, 8.481, 10.701], [10.222, 1.77, 7.724], [10.143, 5.338, 10.162], [6.617, 9.982, 10.746], [4.886, 4.398, 11.725], [7.6, 8.695, 7.704], [8.779, 0.377, 9.715], [2.43, 9.941, 7.328], [9.879, 5.139, 11.746], [4.893, 8.716, 19.369], [2.461, 7.952, 19.576], [6.319, 4.155, 16.566], [6.316, 9.3, 24.066], [3.629, 2.051, 16.897], [6.422, 9.476, 16.78], [2.818, 9.303, 24.068], [9.78, 5.598, 20.446], [7.128, 3.525, 19.282], [6.002, 10.624, 15.093], [5.056, 1.748, 15.624], [4.563, 6.897, 22.064], [2.645, 2.835, 20.182], [0.624, 4.5, 15.78], [4.561, 2.9, 23.64], [9.814, 6.861, 24.025], [1.064, 9.622, 22.255], [2.814, 4.048, 24.078], [8.357, 7.587, 14.809], [6.312, 1.607, 24.011], [2.927, 0.311, 20.344], [2.815, 10.737, 22.534], [1.057, 1.652, 22.055], [6.316, 10.738, 22.538], [4.56, 1.647, 22.054], [9.757, 0.392, 20.416], [9.816, 10.742, 22.541], [9.816, 9.305, 24.073], [7.664, 8.545, 18.957], [4.566, 9.62, 22.249], [8.065, 1.651, 22.059], [4.566, 8.154, 23.644], [1.035, 1.702, 19.827], [8.263, 1.97, 19.942], [1.062, 2.9, 23.645], [4.42, 6.815, 19.921], [6.309, 4.048, 24.068], [9.622, 9.659, 18.55], [8.208, 6.707, 19.842], [1.067, 6.522, 19.892], [8.067, 8.154, 23.645], [8.082, 0.624, 18.434], [6.313, 5.488, 22.544], [2.813, 5.489, 22.55], [7.574, 7.696, 16.753], [4.752, 3.027, 18.383], [1.065, 8.156, 23.65], [9.813, 1.609, 24.015], [3.206, 4.007, 16.36], [2.858, 5.652, 20.493], [9.281, 8.857, 16.719], [9.815, 5.491, 22.551], [8.068, 6.9, 22.063], [2.923, 9.576, 18.542], [4.506, 9.315, 14.832], [6.261, 0.776, 20.366], [8.065, 4.374, 22.258], [8.069, 9.622, 22.252], [3.447, 8.206, 17.085], [2.815, 6.861, 24.021], [4.424, 0.593, 18.281], [2.81, 1.606, 24.006], [1.064, 4.375, 22.263], [6.318, 6.858, 24.015], [6.279, 10.02, 18.736], [1.019, 10.383, 18.607], [4.56, 4.371, 22.253], [8.063, 2.902, 23.645], [9.812, 4.051, 24.077], [4.288, 1.856, 20.045], [10.057, 7.906, 19.445], [1.061, 6.902, 22.067], [1.763, 1.532, 14.265], [6.028, 4.349, 18.14], [4.281, 7.811, 15.653], [1.154, 0.336, 15.394], [1.606, 4.214, 17.067], [1.36, 5.51, 18.162], [3.357, 6.71, 14.783], [5.06, 3.365, 12.88], [4.924, 5.688, 18.327], [1.561, 2.821, 12.998], [0.445, 9.359, 14.589], [8.136, 10.304, 14.782], [4.833, 4.611, 14.688], [6.33, 6.066, 20.448], [9.155, 9.056, 14.45], [9.973, 2.854, 19.656], [2.87, 7.588, 11.806], [1.617, 2.584, 17.756], [7.792, 6.123, 17.968], [2.551, 3.904, 13.776], [2.547, 0.266, 16.532], [4.941, 5.877, 12.51], [6.198, 0.222, 13.208], [10.436, 0.971, 16.183], [1.403, 5.906, 14.065]]}, "run_times": ["melt and quench of 2 cells with the learned potential PET-MAD, 64 runs (169 atoms): 3,159 to 12,857 s each on 4 vCPUs (AMD EPYC, Intel Xeon).", "r²SCAN relaxation, 128 runs (169 atoms): 112 to 1,063 s each on 16 vCPUs (AMD EPYC, Intel Xeon).", "HSE06 single point, 4 runs (169 atoms): 953 to 1,256 s each on 16 vCPUs (AMD EPYC, Intel Xeon)."]}